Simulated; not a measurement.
{"formula": "Sr2IrPd3Sn4", "space_group": "P-4m2", "property": "plasma frequency and Fermi velocity", "method": {"name": "r²SCAN", "program": "The DFT code and BoltzTraP2 26.3.1", "known_error": "In our tests on 28 metals, its plasma frequencies missed the measured ones by 13% in the median and were mostly too high, most of all in the magnets Fe and FeSn, at 1.7 and 2.6 times the measured."}, "notes": ["BoltzTraP2 interpolated the bands from 234 irreducible k-points. The sums over the Fermi surface are at 300 K, without spin–orbit coupling. The plasma frequency is Drude's, unscreened. All electrons are taken to have one mean free path λ, which isn't calculated. Correlations that make electrons heavier are left out."], "structure": {"cell": {"a": 4.541, "c": 11.115}, "sites": [["Sr", "2g", 0, 0.5, 0.2455], ["Ir", "1a", 0, 0, 0], ["Pd", "1b", 0.5, 0.5, 0], ["Pd", "2g", 0, 0.5, 0.6357], ["Sn", "1c", 0.5, 0.5, 0.5], ["Sn", "1d", 0, 0, 0.5], ["Sn", "2g", 0, 0.5, 0.8766]], "relaxed_in": "r²SCAN", "starting_structure": "a calculated one from the Alexandria database"}, "values": {"plasma_frequency_eV": 4.46, "rms_fermi_velocity_1e5_m_per_s": 5.87, "resistivity_times_mean_free_path_1e-16_ohm_m2": 15.3, "lowest_plasma_frequency_eV": 2.42, "highest_plasma_frequency_eV": 5.19, "resistivity_times_mean_free_path_along_best_axis_1e-16_ohm_m2": 11.3, "resistivity_times_mean_free_path_along_worst_axis_1e-16_ohm_m2": 52.0}, "ground_state": {"method": "r²SCAN", "program": "dft", "energy_above_hull_meV_per_atom": 18, "magnetic_order": "none"}, "notes_on_the_results": {"notes": ["The plasma frequency is 5.19 eV in the ab plane and 2.42 along c, with a root mean square of 4.46. On their own k-mesh, these sums have 0.51 states per eV and atom at the Fermi level.", "The resistivity times λ is 11.3 × 10⁻¹⁶ Ω m² in the ab plane and 52.0 along c, with a harmonic mean of 15.3."]}, "run_times": {"this_property": ["r²SCAN single point with band energies (10 atoms, 196 k-points, bands at 42 k-points): 44 s on 4 vCPUs (AMD EPYC).", "r²SCAN single point with band energies, 4 runs (10 atoms, 196 k-points): from 18 s (bands at 234 k-points) to 48 s (bands at 320 k-points) on 16 vCPUs (AMD EPYC), summing to 2.0 min.", "BoltzTraP2, band interpolation and Boltzmann transport, 3 runs (10 atoms, 8 bands): from 7 s (42 irreducible k-points) to 8 s (234 irreducible k-points) on 4 vCPUs (AMD EPYC), summing to 23 s.", "Together these used 37 vCPU-minutes."]}}